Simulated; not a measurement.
{"property": "binding energies and charge levels of a defect pair", "host": "monoclinic HfO₂", "formula": "HfO2", "space_group": "P2_1/c", "defect": "N on a site of O next to Ti on a site of Hf", "symbol": "N_O–Ti_Hf", "method": "The defects' values and the gaps are calculated by DFT, and not measured. The main ones are the hybrid HSE06's, with PBE0's and r²SCAN's beside them where those were obtained. The program is the DFT code, a plane-wave PAW code, at 420 eV, with one mean-value k-point in each supercell. In every functional the cell is held at r²SCAN's lattice, and the host's sites and the distances between them are r²SCAN's. At each charge r²SCAN relaxed many starts in the small cell (sites, bonds made or broken, spins and random moves), and the best of those in the main cell. HSE06 then relaxed the best few at the charges that might be stable, with further starts where a carrier might settle on one atom. PBE0, whose gap is wider, relaxed HSE06's lowest states again. Charged cells have Kumagai and Oba's correction (Phys. Rev. B 89, 195205), by our own code, with the static permittivity. Band edges are the perfect crystal's in the same functional, a hybrid's from a coarse mesh plus r²SCAN's change to a fine one, and they aren't shifted to the measured gap. As a check of the size, r²SCAN's lowest structures were relaxed again in the large cell. There is no spin–orbit coupling, dispersion term or vibrational energy. Each run's spin is collinear and fixed. Open shells with no net spin were tried only on dangling bonds in a covalent crystal, or where some moments had turned over by themselves. Holes on separate anions were mostly tried only with parallel spins, so their net spin is undecided.", "known_error": "Against 60 measured levels of pairs, most of them in Si and none a deep one in an oxide, this method's HSE06 missed by 0.09 eV on average and by at most 0.42, so close levels or spins may be in the wrong order, and 14 of the 60 came out metastable or at or beyond a band's edge. Against 18 measured binding energies HSE06 missed by 0.21 eV on average and by at most 0.74, nearly always binding too strongly. Other functionals' values weren't checked against measurements. Levels in wide-gap oxides and nitrides are probably less sure, since they move with the share of exact exchange. The large cell moved about 95% of r²SCAN's levels and bindings by 0.09 eV or less, though it tends to move a layered host's further. Searching 61 defects again, with three times the random moves, found a lower state in HSE06 for 5 of them, by 0.2 to 0.5 eV, and at 7 of 183 stable charges.", "definitions": "The two parts are nearest neighbours of their kinds of site, and an interstitial lies beside its partner or on an atom beside it. A binding energy is the separate parts' energy less the pair's, so it's positive where they attract. At a fixed charge the parts share it in the cheapest way that their counted states allow, which may leave a hole (h⁺) or an electron (e⁻) to the crystal. At a given Fermi level each has its own stable charge, and electrons come and go at that level. A neutral defect is the lowest of its neutral state and its charged ones with their carriers given to the crystal, at the band's edge or self-trapped. Each charge has the lowest sites, shape and spin that were found for it, so a level may join states on unlike sites. Levels are thermodynamic. Stable charges, structures and unlabelled values are HSE06's. A level at or just beyond an edge is of a localised state, and may lie inside the real gap, above all where HSE06's is too narrow. Another functional's values are for the same charges, from its own valence band, and may lie outside its own gap. They're left out where no such state was obtained in it, or its lowest isn't counted. A state isn't counted if a carrier has over 30% of its weight spread on the far half of the atoms, so shallow, hydrogen-like levels are missing, and such a donor or acceptor shows as charged across the gap. Nor is one in which the host breaks down at an extreme charge, by joining its anions with more holes than the parts bring or by further atoms leaving their sites, though most that have a milder charge's shape do count, as do most pairs with v_O at +2. Such states weren't searched in full. A state's energy is its cell's less the perfect cell's, with its electrons exchanged at the valence band's top and no reservoir for its atoms. Its nearest atoms are in Å from its middle. An atom's moment is the spin in its share of the cell, which can be a neighbour's dangling bond's. A small v is a vacancy.", "notes_with_values_in_HSE06_unless_they_name_another_method": ["Some of these results are doubtful; see the notes after them."], "band_gap_eV": {"HSE06": 5.69, "PBE0": 6.45, "r2SCAN": 4.59}, "binding_energies": {"at_fixed_charge": [{"reaction": "N_O(+5) + Ti_Hf(0) → N_O–Ti_Hf(+5)", "binding_eV": {"HSE06": 1.03, "PBE0": 1.03, "r2SCAN": 0.98, "r2SCAN_in_the_large_cell": 0.95}}, {"reaction": "N_O(+3) + Ti_Hf(0) → N_O–Ti_Hf(+3)", "binding_eV": {"HSE06": 1.24, "PBE0": 1.24, "r2SCAN": 1.12, "r2SCAN_in_the_large_cell": 1.12}}, {"reaction": "N_O(+2) + Ti_Hf(0) → N_O–Ti_Hf(+2)", "binding_eV": {"HSE06": 0.73, "PBE0": 0.74, "r2SCAN": 0.72, "r2SCAN_in_the_large_cell": 0.71}}, {"reaction": "N_O(-1) + Ti_Hf(0) → N_O–Ti_Hf(-1)", "binding_eV": {"HSE06": 0.17, "PBE0": 0.17, "r2SCAN": 0.18, "r2SCAN_in_the_large_cell": 0.18}}, {"reaction": "N_O(-1) + Ti_Hf(-1) → N_O–Ti_Hf(-2)", "binding_eV": {"HSE06": -0.35, "PBE0": -0.35, "r2SCAN": -0.31, "r2SCAN_in_the_large_cell": -0.33}}, {"reaction": "N_O(-1) + Ti_Hf(-2) → N_O–Ti_Hf(-3)", "binding_eV": {"HSE06": -0.64, "PBE0": -0.64, "r2SCAN": -0.58, "r2SCAN_in_the_large_cell": -0.6}}], "by_fermi_level_in_HSE06": [{"fermi_level": "the host's own trapped hole's", "reaction": "N_O(+6) + Ti_Hf(+1) + 2 e⁻ → N_O–Ti_Hf(+5)", "binding_eV": {"HSE06": 0.72}}, {"fermi_level": "mid-gap", "reaction": "N_O(-1) + Ti_Hf(0) → N_O–Ti_Hf(-1)", "binding_eV": {"HSE06": 0.17}}, {"fermi_level": "the conduction band's bottom", "reaction": "N_O(-1) + Ti_Hf(-2) → N_O–Ti_Hf(-3)", "binding_eV": {"HSE06": -0.64}}], "between_neutral_defects_in_HSE06": {"binding_eV": {"HSE06": 0.31}, "with_their_carriers_in_the_crystal": []}, "further_apart_in_r2SCAN": {"charge": -1, "about": "Some pairings beyond nearest neighbours, on the nearest pair's kinds of site, each relaxed once at its spin, with no search. A negative energy means that it's bound more strongly.", "pairings": [{"sites_apart_Å": 3.84, "energy_above_the_nearest_pair_eV": {"r2SCAN": 0.13}}, {"sites_apart_Å": 4.02, "energy_above_the_nearest_pair_eV": {"r2SCAN": 0.18}}, {"sites_apart_Å": 4.24, "energy_above_the_nearest_pair_eV": {"r2SCAN": 0.17}}, {"sites_apart_Å": 4.36, "energy_above_the_nearest_pair_eV": {"r2SCAN": 0.18}}, {"sites_apart_Å": 4.45, "energy_above_the_nearest_pair_eV": {"r2SCAN": 0.15}}, {"sites_apart_Å": 4.49, "energy_above_the_nearest_pair_eV": {"r2SCAN": 0.07}}, {"sites_apart_Å": 4.6, "energy_above_the_nearest_pair_eV": {"r2SCAN": 0.17}}, {"sites_apart_Å": 4.92, "energy_above_the_nearest_pair_eV": {"r2SCAN": 0.16}}]}}, "stable_charges_in_HSE06": [5, 3, 2, -1, -2, -3], "charge_transition_levels": [{"transition": "(+5/+3)", "above_valence_band_eV": {"HSE06": 0.82, "PBE0": 1.19, "r2SCAN": 0.11, "r2SCAN_in_the_large_cell": 0.1}, "below_conduction_band_in_HSE06_eV": 4.87}, {"transition": "(+3/+2)", "above_valence_band_eV": {"HSE06": 1.72, "PBE0": 2.09, "r2SCAN": 0.75, "r2SCAN_in_the_large_cell": 0.75}, "below_conduction_band_in_HSE06_eV": 3.97}, {"transition": "(+2/-1)", "above_valence_band_eV": {"HSE06": 1.9, "PBE0": 2.29, "r2SCAN": 1.11, "r2SCAN_in_the_large_cell": 1.11}, "below_conduction_band_in_HSE06_eV": 3.78}, {"transition": "(-1/-2)", "above_valence_band_eV": {"HSE06": 4.25, "PBE0": 4.63, "r2SCAN": 3.82, "r2SCAN_in_the_large_cell": 3.84}, "below_conduction_band_in_HSE06_eV": 1.44}, {"transition": "(-2/-3)", "above_valence_band_eV": {"HSE06": 5.6, "PBE0": 6.0, "r2SCAN": 4.71, "r2SCAN_in_the_large_cell": 4.73}, "below_conduction_band_in_HSE06_eV": 0.08}], "levels_of_metastable_charges_between": [{"transition": "(+5/+4)", "above_valence_band_eV": {"HSE06": 0.95, "r2SCAN": 0.19}, "below_conduction_band_in_HSE06_eV": 4.74}, {"transition": "(+4/+3)", "above_valence_band_eV": {"HSE06": 0.68, "r2SCAN": 0.04}, "below_conduction_band_in_HSE06_eV": 5.0}, {"transition": "(+2/+1)", "above_valence_band_eV": {"HSE06": 1.92, "PBE0": 2.31, "r2SCAN": 1.22, "r2SCAN_in_the_large_cell": 1.22}, "below_conduction_band_in_HSE06_eV": 3.77}, {"transition": "(+1/0)", "above_valence_band_eV": {"HSE06": 2.06, "r2SCAN": 1.1}, "below_conduction_band_in_HSE06_eV": 3.63}, {"transition": "(0/-1)", "above_valence_band_eV": {"HSE06": 1.73, "r2SCAN": 1.02}, "below_conduction_band_in_HSE06_eV": 3.96}], "parts_alone": {"N_O": {"stable_charges_in_HSE06": [6, 5, 4, 2, -1], "charge_transition_levels": [{"transition": "(+6/+5)", "above_valence_band_eV": {"HSE06": 0.22, "PBE0": 0.6, "r2SCAN": -0.72, "r2SCAN_in_the_large_cell": -0.7}, "below_conduction_band_in_HSE06_eV": 5.47}, {"transition": "(+5/+4)", "above_valence_band_eV": {"HSE06": 0.53, "PBE0": 0.91, "r2SCAN": -0.15, "r2SCAN_in_the_large_cell": -0.15}, "below_conduction_band_in_HSE06_eV": 5.15}, {"transition": "(+4/+2)", "above_valence_band_eV": {"HSE06": 1.26, "PBE0": 1.64, "r2SCAN": 0.43, "r2SCAN_in_the_large_cell": 0.42}, "below_conduction_band_in_HSE06_eV": 4.43}, {"transition": "(+2/-1)", "above_valence_band_eV": {"HSE06": 1.71, "PBE0": 2.1, "r2SCAN": 0.93, "r2SCAN_in_the_large_cell": 0.94}, "below_conduction_band_in_HSE06_eV": 3.97}], "levels_of_metastable_charges_between": [{"transition": "(+4/+3)", "above_valence_band_eV": {"HSE06": 1.31, "PBE0": 1.7, "r2SCAN": 0.51, "r2SCAN_in_the_large_cell": 0.51}, "below_conduction_band_in_HSE06_eV": 4.37}, {"transition": "(+3/+2)", "above_valence_band_eV": {"HSE06": 1.21, "PBE0": 1.58, "r2SCAN": 0.35, "r2SCAN_in_the_large_cell": 0.33}, "below_conduction_band_in_HSE06_eV": 4.48}, {"transition": "(+2/+1)", "above_valence_band_eV": {"HSE06": 1.81, "PBE0": 2.2, "r2SCAN": 1.09, "r2SCAN_in_the_large_cell": 1.09}, "below_conduction_band_in_HSE06_eV": 3.87}, {"transition": "(+1/0)", "above_valence_band_eV": {"HSE06": 1.75, "PBE0": 2.12, "r2SCAN": 0.8, "r2SCAN_in_the_large_cell": 0.82}, "below_conduction_band_in_HSE06_eV": 3.94}, {"transition": "(0/-1)", "above_valence_band_eV": {"HSE06": 1.58, "PBE0": 1.98, "r2SCAN": 0.89, "r2SCAN_in_the_large_cell": 0.9}, "below_conduction_band_in_HSE06_eV": 4.11}]}, "Ti_Hf": {"stable_charges_in_HSE06": [1, 0, -1, -2], "charge_transition_levels": [{"transition": "(+1/0)", "above_valence_band_eV": {"HSE06": 0.31, "PBE0": 0.69}, "below_conduction_band_in_HSE06_eV": 5.38}, {"transition": "(0/-1)", "above_valence_band_eV": {"HSE06": 3.74, "PBE0": 4.12, "r2SCAN": 3.33, "r2SCAN_in_the_large_cell": 3.33}, "below_conduction_band_in_HSE06_eV": 1.95}, {"transition": "(-1/-2)", "above_valence_band_eV": {"HSE06": 5.31, "PBE0": 5.71, "r2SCAN": 4.45, "r2SCAN_in_the_large_cell": 4.45}, "below_conduction_band_in_HSE06_eV": 0.38}]}}, "states": [{"method": "HSE06", "charge": 5, "stable_for_fermi_levels_eV": [0.0, 0.82], "net_spin_μB": 0, "structure": "One O lies between the sites, with 1 N at 1.24 Å, 5 O at 2.12 to 2.72 Å and 2 Hf at 2.39 to 2.40 Å. One N lies between the sites, with 2 O at 1.22 to 1.24 Å and 1 Ti at 2.12 Å. One Ti lies 0.55 Å from a 7-fold site of Hf, with 5 O at 1.84 to 2.07 Å and 1 N at 2.12 Å. A 3-fold site of O is empty, 1.82 Å from the O, 1.50 Å from the N and 2.44 Å from the Ti. A 3-fold site of O is empty, 1.23 Å from the O, 2.46 Å from the N and 4.15 Å from the Ti. The two empty sites are 2.79 Å apart.", "energy_eV": {"HSE06": 13403.178}, "of_which_Kumagai_Oba_correction_eV": 1.609, "nearest_atoms": ["O 0.52 -0.11 -0.73", "N 0.25 -0.48 0.42", "Ti -1.53 -0.52 1.57", "O 1.06 -1.17 1.02", "O -2.74 0.59 2.40", "O -2.10 -1.99 2.61", "O -0.31 0.13 2.87", "O -1.71 -1.90 0.07", "O -2.03 0.62 -0.08", "O -1.46 0.57 -2.76", "Hf 2.53 -1.05 -1.63", "Hf 2.10 2.16 1.00", "Hf -0.74 1.87 -1.23", "Hf -0.20 -0.63 -3.96", "O 1.10 2.50 -0.85", "O 1.55 -1.51 -3.42", "O 1.27 -2.58 -1.04", "O 3.01 0.51 -0.23", "O 0.98 0.94 -4.47", "O 0.70 3.45 1.66", "O -1.17 -2.06 -2.59", "O 2.50 0.64 2.36", "O 3.38 0.55 -2.83", "O -1.65 3.23 -0.05"], "next_state_found": {"method": "HSE06", "higher_by_eV": {"HSE06": 0.29}, "net_spin_μB": 0, "structure": "One N lies 0.97 Å from a 7-fold site of Hf, with 2 O at 1.22 to 1.25 Å and 1 Ti at 2.17 Å. One Ti lies between the sites, with 5 O at 1.86 to 1.94 Å, 1 N at 2.17 Å and 1 Hf at 2.83 Å. A 3-fold site of O is empty, 2.06 Å from the N and 3.18 Å from the Ti. Those two atoms are 2.17 Å apart."}}, {"method": "HSE06", "charge": 4, "stable_for_fermi_levels_eV": null, "net_spin_μB": 1, "structure": "One N lies 0.98 Å from a 7-fold site of Hf, with 2 O at 1.29 to 1.34 Å, 1 Ti at 2.06 Å and 1 Hf at 2.89 Å. One Ti lies between the sites, with 5 O at 1.86 to 2.10 Å and 1 N at 2.06 Å. A 3-fold site of O is empty, 1.90 Å from the N and 2.99 Å from the Ti. Those two atoms are 2.06 Å apart. Its largest moments, in μB, are 0.54 on N, 0.23 on O and 0.11 on O.", "energy_eV": {"HSE06": 13404.127}, "of_which_Kumagai_Oba_correction_eV": 0.898}, {"method": "HSE06", "charge": 3, "stable_for_fermi_levels_eV": [0.82, 1.72], "net_spin_μB": 0, "structure": "One N lies between the sites, with 2 O at 1.41 to 1.42 Å, 1 Ti at 1.97 Å and 2 Hf at 2.48 to 2.80 Å. One Ti lies 0.43 Å from a 7-fold site of Hf, with 6 O at 1.90 to 2.51 Å and 1 N at 1.97 Å. A 3-fold site of O is empty, 1.05 Å from the N and 2.37 Å from the Ti. Those two atoms are 1.97 Å apart. Of the host's other atoms, these have drawn apart: Hf–O from 2.04 to 2.79 Å.", "energy_eV": {"HSE06": 13404.809}, "of_which_Kumagai_Oba_correction_eV": 0.414, "nearest_atoms": ["N 0.55 -0.18 0.39", "Ti -1.07 0.92 0.13", "O 0.38 -0.28 1.79", "O 0.86 1.20 0.26", "O -1.39 2.24 -1.21", "O -1.71 2.27 1.37", "O -2.18 -0.31 1.17", "O -1.66 -0.26 -1.39", "Hf 2.34 -1.82 -0.16", "Hf -0.29 -1.44 -2.52", "O 1.43 -2.37 -1.98", "O 2.98 -0.34 1.21", "O 0.91 0.11 -3.06", "O 1.01 -3.19 0.54", "Hf 1.90 1.17 2.44", "O -1.29 -2.90 -1.22", "O 3.29 -0.26 -1.41"], "next_state_found": {"method": "HSE06", "higher_by_eV": {"HSE06": 0.1}, "net_spin_μB": 0, "structure": "One N lies between the sites, with 2 O at 1.39 to 1.41 Å, 1 Ti at 1.91 Å and 1 Hf at 2.24 Å. One Ti lies 0.54 Å from a 7-fold site of Hf, with 6 O at 1.87 to 2.61 Å and 1 N at 1.91 Å. A 3-fold site of O is empty, 1.33 Å from the N and 2.51 Å from the Ti. Those two atoms are 1.91 Å apart."}}, {"method": "HSE06", "charge": 2, "stable_for_fermi_levels_eV": [1.72, 1.9], "net_spin_μB": 1, "structure": "One N lies 0.89 Å from a 3-fold site of O, with 1 O at 1.36 Å, 1 Ti at 2.01 Å and 1 Hf at 2.34 Å. One Ti lies on a 7-fold site of Hf, with 6 O at 1.91 to 2.26 Å and 1 N at 2.01 Å. Those two atoms are 2.01 Å apart. Its largest moments, in μB, are 0.78 on N and 0.12 on O.", "energy_eV": {"HSE06": 13406.526}, "of_which_Kumagai_Oba_correction_eV": 0.107, "nearest_atoms": ["N 0.62 -0.78 0.09", "Ti -0.62 0.78 -0.09", "O 0.52 -0.47 1.41", "O -1.16 2.03 -1.44", "O 1.08 1.63 0.20", "O -1.54 2.07 1.12", "O -1.97 -0.49 0.92", "O -1.43 -0.45 -1.66", "Hf 2.50 -2.07 -0.43", "O 3.12 -0.55 0.90", "O 1.23 -3.52 0.24"], "next_state_found": {"method": "HSE06", "higher_by_eV": {"HSE06": 0.06}, "net_spin_μB": 1, "structure": "One N lies 0.77 Å from a 3-fold site of O, with 1 O at 1.33 Å, 1 Ti at 1.98 Å and 2 Hf at 2.39 to 2.80 Å. One Ti lies 0.30 Å from a 7-fold site of Hf, with 6 O at 1.93 to 2.15 Å and 1 N at 1.98 Å. Those two atoms are 1.98 Å apart. Its largest moments, in μB, are 0.70 on N and 0.20 on O."}}, {"method": "HSE06", "charge": 1, "stable_for_fermi_levels_eV": null, "net_spin_μB": 0, "structure": "One N lies 0.53 Å from a 3-fold site of O, with 1 O at 1.45 Å, 1 Ti at 2.05 Å and 2 Hf at 2.16 to 2.17 Å. One Ti lies on a 7-fold site of Hf, with 6 O at 1.93 to 2.16 Å and 1 N at 2.05 Å. Those two atoms are 2.05 Å apart. Of the host's other atoms, these have drawn apart: Hf–O from 2.14 to 3.05 Å.", "energy_eV": {"HSE06": 13408.448}, "of_which_Kumagai_Oba_correction_eV": -0.044}, {"method": "HSE06", "charge": 0, "stable_for_fermi_levels_eV": null, "net_spin_μB": 1, "structure": "One N lies on a 3-fold site of O, with 1 Ti at 1.95 Å, 2 Hf at 2.16 to 2.22 Å and 5 O at 2.53 to 2.80 Å. One Ti lies on a 7-fold site of Hf, with 6 O at 1.87 to 2.28 Å and 1 N at 1.95 Å. Those two atoms are 1.95 Å apart. Its largest moments, in μB, are 0.84 on N.", "energy_eV": {"HSE06": 13410.507}, "of_which_Kumagai_Oba_correction_eV": 0}, {"method": "HSE06", "charge": -1, "stable_for_fermi_levels_eV": [1.9, 4.25], "net_spin_μB": 0, "structure": "One N lies on a 4-fold site of O, with 1 Ti at 1.92 Å, 3 Hf at 2.16 to 2.26 Å and 5 O at 2.59 to 2.79 Å. One Ti lies on a 7-fold site of Hf, with 1 N at 1.92 Å and 6 O at 1.95 to 2.35 Å. Those two atoms are 1.92 Å apart.", "energy_eV": {"HSE06": 13412.235}, "of_which_Kumagai_Oba_correction_eV": 0.226, "nearest_atoms": ["N -0.31 -0.65 -0.64", "Ti 0.31 0.65 0.64", "O 1.95 -0.35 0.97", "O 1.41 2.12 -0.01", "O -1.24 1.77 1.63", "Hf -1.87 -1.82 0.28", "O 1.02 1.34 2.58", "Hf -1.47 0.29 -2.29", "Hf 0.69 -2.25 -1.87", "O -0.79 -0.84 1.94", "O -0.90 1.85 -0.98", "O -2.68 -1.21 -1.61", "O 0.07 -0.84 -3.34", "O -0.85 -3.43 -0.92"], "next_state_found": {"method": "HSE06", "higher_by_eV": {"HSE06": 0.07}, "net_spin_μB": 0, "structure": "One N lies on a 4-fold site of O, with 1 Ti at 2.02 Å, 3 Hf at 2.12 to 2.18 Å and 4 O at 2.48 to 2.74 Å. One Ti lies on a 7-fold site of Hf, with 6 O at 1.91 to 2.37 Å and 1 N at 2.02 Å. Those two atoms are 2.02 Å apart."}}, {"method": "HSE06", "charge": -2, "stable_for_fermi_levels_eV": [4.25, 5.6], "net_spin_μB": 1, "structure": "One Ti lies on a 7-fold site of Hf, with 6 O at 2.03 to 2.38 Å and 1 N at 2.14 Å. One N lies on a 4-fold site of O, with 3 Hf at 2.08 to 2.14 Å, 1 Ti at 2.14 Å and 2 O at 2.59 to 2.63 Å. Those two atoms are 2.14 Å apart. Its largest moments, in μB, are 0.89 on Ti.", "energy_eV": {"HSE06": 13416.483}, "of_which_Kumagai_Oba_correction_eV": 0.626, "nearest_atoms": ["Ti 0.53 -0.75 -0.55", "N -0.53 0.75 0.55", "O 2.25 0.30 -0.35", "Hf 0.09 2.18 1.93", "Hf -2.04 -0.35 1.49", "O 1.68 -2.32 -1.34", "O 1.30 -1.49 1.26", "Hf -1.60 1.72 -1.03", "O -1.04 -1.96 0.36", "O -0.08 0.67 -2.11", "O -0.65 -1.88 -2.29", "O -2.91 0.30 -0.35", "O -1.04 3.32 0.33", "O -0.98 0.67 3.22", "O 1.85 1.14 2.28"]}, {"method": "HSE06", "charge": -3, "stable_for_fermi_levels_eV": [5.6, 5.69], "net_spin_μB": 2, "structure": "One Ti lies on a 7-fold site of Hf, with 6 O at 2.16 to 2.35 Å and 1 N at 2.23 Å. One N lies on a 4-fold site of O, with 3 Hf at 2.04 to 2.11 Å, 1 Ti at 2.23 Å and 2 O at 2.58 to 2.60 Å. Those two atoms are 2.23 Å apart. Its largest moments, in μB, are 1.57 on Ti.", "energy_eV": {"HSE06": 13422.085}, "of_which_Kumagai_Oba_correction_eV": 1.214, "nearest_atoms": ["Ti 0.52 -0.80 -0.58", "N -0.52 0.80 0.58", "Hf 0.14 2.17 1.94", "Hf -1.97 -0.35 1.50", "Hf -1.54 1.71 -1.02", "O 2.37 0.28 -0.34", "O 1.79 -2.37 -1.37", "O 1.36 -1.52 1.30", "O -0.05 0.71 -2.15", "O -1.10 -2.01 0.45", "O -0.61 -1.91 -2.31", "O -2.87 0.30 -0.33", "O -0.99 3.35 0.33", "O -0.91 0.66 3.24", "O 1.90 1.12 2.29"], "next_state_found": {"method": "HSE06", "higher_by_eV": {"HSE06": 0.1}, "net_spin_μB": 2, "structure": "One Ti lies on a 7-fold site of Hf, with 6 O at 2.13 to 2.30 Å and 1 N at 2.28 Å. One N lies on a 4-fold site of O, with 3 Hf at 2.05 to 2.08 Å, 1 Ti at 2.28 Å and 1 O at 2.66 Å. Those two atoms are 2.28 Å apart. Its largest moments, in μB, are 1.57 on Ti."}}, {"method": "HSE06", "charge": -5, "stable_for_fermi_levels_eV": null, "net_spin_μB": 0, "structure": "One Ti lies 0.51 Å from a 7-fold site of Hf, with 5 O at 1.98 to 2.20 Å, 1 N at 2.54 Å and 1 Hf at 2.63 Å. One N lies on a 4-fold site of O, with 3 Hf at 2.06 to 2.12 Å, 1 Ti at 2.54 Å and 1 O at 2.57 Å. Those two atoms are 2.54 Å apart. Of the host's other atoms, these have drawn together: O–Hf from 3.73 to 2.69 Å.", "energy_eV": {"HSE06": 13435.631}, "of_which_Kumagai_Oba_correction_eV": 2.723}], "search": {"charges_tried": [-5, -4, -3, -2, -1, 0, 1, 2, 3, 4, 5, 6, 7, 8], "r2SCAN_relaxations_in_the_small_cell": 835, "r2SCAN_relaxations_in_the_main_cell": 96, "HSE06_relaxations": 55}, "host_crystal": {"lattice": "relaxed in r²SCAN", "primitive_cell_Å": ["5.1140 0.0000 -0.0063", "0.0000 5.1815 0.0000", "-0.8642 0.0000 5.2243"], "atoms_Å": ["Hf 0.8923 0.2168 1.5230", "Hf 3.3574 4.9648 3.6950", "Hf 3.7896 2.8075 1.0828", "Hf 0.4602 2.3740 4.1351", "O -0.1845 3.8465 2.7241", "O 4.4343 1.3350 2.4938", "O 4.0022 1.2557 5.1060", "O 0.2476 3.9258 0.1120", "O 1.6318 0.8613 3.4243", "O 2.6180 4.3202 1.7937", "O 2.1859 3.4521 4.4058", "O 2.0639 1.7294 0.8121"], "static_permittivity_in_r2SCAN_xx_yy_zz": [19.8, 18.3, 15.0], "supercells": {"small": {"atoms": 96, "nearest_image_Å": 10.6}, "main": {"atoms": 144, "nearest_image_Å": 12.4, "matrix": [[-1, 2, -1], [1, 2, 1], [2, -1, -1]], "k_point": [0.23, -0.23, -0.208]}, "large": {"atoms": 288, "nearest_image_Å": 15.9}}}, "notes_on_the_results": {"notes_with_values_in_HSE06_unless_they_name_another_method": ["N_O–Ti_Hf(+5) has more of the host's atoms off their sites than at -1, so its further carriers may be held by the rearranged host as much as by the defect.", "N_O(+6) has more of the host's atoms off their sites than at -1, so its further carriers may be held by the rearranged host as much as by the defect.", "N_O(+6) has a charge correction of 3.3 eV, so its energy is less sure.", "N_O(+6) fits a point charge poorly, so its correction may be off by 0.2 eV, by a rough estimate.", "N_O(+5) fits a point charge poorly, so its correction may be off by 0.2 eV, by a rough estimate.", "N_O(+3) has more of the host's atoms off their sites than at -1, so its further carriers may be held by the rearranged host as much as by the defect.", "In HSE06 the host traps a hole by itself, 0.10 eV from the band's edge, so a further one that a defect holds no more than 0.05 eV deeper isn't counted."]}, "run_times": ["search of many r²SCAN relaxations, four at a time, in the small cell, 16 runs (96 atoms): 1,681 to 6,840 s each on 16 vCPUs (AMD EPYC).", "r²SCAN relaxation, in the main cell, 105 runs: 78 to 543 s each on 8 vCPUs (AMD EPYC, Intel Xeon).", "HSE06 band edges, in the primitive cell (12 atoms): 17 s on 32 vCPUs (AMD EPYC).", "r²SCAN band edges, in the primitive cell, 2 runs (12 atoms): 8 to 42 s each on 32 vCPUs (AMD EPYC).", "HSE06 relaxation, in the main cell, 56 runs: 7 to 42 s each on one H100.", "r²SCAN relaxation, in the large cell: 94 s on 32 vCPUs (AMD EPYC).", "r²SCAN relaxation, in the large cell, 8 runs: 7 to 15 s each on one H100.", "PBE0 relaxation, in the main cell, 9 runs: 6 to 19 s each on one H100.", "PBE0 band edges, in the primitive cell (12 atoms): 15 s on 32 vCPUs (AMD EPYC)."]}